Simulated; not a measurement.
{"formula": "Yb4Rh7Ge6", "space_group": "Im-3m", "property": "electric field gradients and quadrupole couplings", "method": {"name": "r²SCAN", "program": "dft", "known_error": "In our tests on 74 crystals, none a known magnet or with a U, 83 quadrupole couplings lay typically 10% from the measured ones, but small ones can be far off, and in four salts with nearly degenerate d orbitals Fe's Mössbauer splittings were mostly 1.6 to 3 times too large."}, "notes": ["The gradients are for atoms at rest. Vzz is the tensor's principal value of largest size. A coupling is the size of eQVzz/h, for the isotope's tabulated quadrupole moment Q (Stone, IAEA, INDC(NDS)-0833, 2021). A site's number counts its element's sites in the structure's order.", "Spin–orbit coupling is left out, which can move the gradients at and beside Yb. In our tests it moved some heavy elements' by next to nothing, and Bi's in Bi₂Se₃ by over half.", "The remaining notes are on the crystal's structure and ground state.", "r²SCAN binds trivalent Yb too weakly, by about 0.6 eV for each Yb atom beyond its usual error, and divalent YbCl₂ by 0.4, in our tests against measurement. It also puts Yb's filled 4f levels too high, which narrows the gap of a compound of divalent Yb or closes it.", "r²SCAN can give a metal moments that are too large, or that the real one lacks, and can choose the wrong order."], "caution": "The crystal's structure or ground state is in some doubt; see the notes after the results.", "values": {"sites": {"Yb": {"Vzz_1e21_V_per_m2": null}, "Rh1": {"Vzz_1e21_V_per_m2": null}, "Rh2": {"Vzz_1e21_V_per_m2": null}, "Ge": {"Vzz_1e21_V_per_m2": 4.17, "asymmetry": 0.04, "Vzz_axis": "along ⟨100⟩ (towards a neighbouring Rh)", "isotope": "73Ge", "quadrupole_coupling_size_MHz": 19.8, "highest_NQR_line_MHz": 3.29}}}, "structure": {"cell": {"a": 8.325}, "sites": [["Yb", "8c", 0.25, 0.25, 0.25], ["Rh", "2a", 0, 0, 0], ["Rh", "12d", 0.25, 0, 0.5], ["Ge", "12e", 0.3232, 0, 0]], "relaxed_in": "r²SCAN", "starting_structure": "a measured one from the Crystallography Open Database"}, "ground_state": {"method": "r²SCAN", "program": "dft", "energy_above_hull_meV_per_atom": 12, "magnetic_order": "ferrimagnetic"}, "notes_on_the_results": {"notes": ["In 10²¹ V/m², Vzz comes out as +20.5 (asymmetry 0.00) at Yb. That isn't given as a value, since the f shell may be partly filled, and this calculation can't be relied on for which of its orbitals are filled.", "In 10²¹ V/m², Vzz comes out as +0.08 (asymmetry 0.00) at Rh1 and −0.65 (asymmetry 0.75) at Rh2. That isn't given as a value, since it changes much with the k-points.", "Among the atoms of Ge, Vzz lies along 3 different directions.", "The gradients are those of the magnetic state, whose order, uneven filling of the orbitals or slight distortion can give a site a gradient or an asymmetry that the structure's symmetry forbids. Where it makes a site's atoms differ, the largest is given. Vzz runs from +16.1 to +20.5 at Yb. An NQR line leaves out the hyperfine field of that order, which would split it.", "The remaining notes are on the crystal's structure and ground state.", "Spin–orbit coupling takes the ground state's density of states at the Fermi level from 1.19 to 1.48 per eV per atom. So large a change may come from a sharp peak, and is then unreliable.", "Spin–orbit coupling takes the ground state's largest spin moment from 0.44 to 0.30 μB."]}, "run_times": {"this_property": ["r²SCAN single point with electric field gradients, with its SCF unconverged (17 atoms, 9×9×9 k-mesh, spin-polarised): 6.1 min on 16 vCPUs (AMD EPYC).", "r²SCAN single point with electric field gradients (17 atoms, 9×9×9 k-mesh, spin-polarised): 8.9 min on 32 vCPUs (AMD EPYC).", "r²SCAN single point with electric field gradients, 2 runs (17 atoms, 7×7×7 k-mesh, spin-polarised): 2.5 to 13 min each on 16 vCPUs (AMD EPYC).", "r²SCAN single point, with its SCF unconverged (17 atoms, 8×8×8 k-mesh, spin-polarised): 4.8 min on 16 vCPUs (AMD EPYC).", "r²SCAN single point (17 atoms, 8×8×8 k-mesh, spin-polarised): 12 min on 32 vCPUs (AMD EPYC).", "Together these used 18 vCPU-hours."]}}